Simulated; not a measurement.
{"formula": "WOI3", "space_group": "P4_2/mnm", "property": "electric field gradients and quadrupole couplings", "method": {"name": "r²SCAN+U+rVV10 (U = 3 eV on W)", "program": "dft", "known_error": "In our tests on 74 crystals, none a known magnet or with a U, 83 quadrupole couplings lay typically 10% from the measured ones, but small ones can be far off, and in four salts with nearly degenerate d orbitals Fe's Mössbauer splittings were mostly 1.6 to 3 times too large."}, "notes": ["The gradients are for atoms at rest. Vzz is the tensor's principal value of largest size. A coupling is the size of eQVzz/h, for the isotope's tabulated quadrupole moment Q (Stone, IAEA, INDC(NDS)-0833, 2021). A site's number counts its element's sites in the structure's order.", "Spin–orbit coupling is left out, which can move the gradients at and beside W and I. In our tests it moved some heavy elements' by next to nothing, and Bi's in Bi₂Se₃ by over half.", "We haven't compared a gradient at W with measurement, so the known error doesn't cover it.", "The gradients are those of the magnetic state, whose order, uneven filling of the orbitals or slight distortion can give a site a gradient or an asymmetry that the structure's symmetry forbids. Where it makes a site's atoms differ, the largest is given. An NQR line leaves out the hyperfine field of that order, which would split it.", "The remaining notes are on the crystal's structure and ground state.", "The magnetic orders were compared without spin–orbit coupling, which is strong on W, and can change which is lowest.", "r²SCAN+U+rVV10 can choose the wrong magnetic order, or give one to a crystal that really has none.", "A U can give moments to a compound with one d electron that really has none, as it does the metal SrVO₃, and VO₂, whose ions really pair."], "caution": "Some of these results are doubtful; see the notes after them.", "values": {"sites": {"W": {"Vzz_1e21_V_per_m2": -43.8, "asymmetry": 0.04}, "O": {"Vzz_1e21_V_per_m2": 0.24, "asymmetry": 0.64, "isotope": "17O", "quadrupole_coupling_size_MHz": 0.149, "highest_NQR_line_MHz": 0.042}, "I1": {"Vzz_1e21_V_per_m2": -38.9, "asymmetry": 0.4, "Vzz_axis": "along c", "isotope": "127I", "quadrupole_coupling_size_MHz": 646, "highest_NQR_line_MHz": 188}, "I2": {"Vzz_1e21_V_per_m2": 39.2, "asymmetry": 0.86, "Vzz_axis": "at right angles to c (towards a neighbouring W)", "isotope": "127I", "quadrupole_coupling_size_MHz": 652, "highest_NQR_line_MHz": 177}}}, "structure": {"cell": {"a": 12.693, "c": 3.784}, "sites": [["W", "4f", 0.116, 0.116, 0], ["O", "4g", 0.3888, 0.6112, 0], ["I", "4g", 0.1075, 0.8925, 0], ["I", "8i", 0.1089, 0.3273, 0]], "relaxed_in": "r²SCAN+U+rVV10 (U = 3 eV on W)", "starting_structure": "a calculated one from the Materials Project"}, "ground_state": {"method": "r²SCAN+U+rVV10", "program": "dft", "energy_above_hull_meV_per_atom": 17, "magnetic_order": "antiferromagnetic"}, "notes_on_the_results": {"notes": ["By Löwdin's projections, I1's p orbital along the axis of Vzz holds 1.86 electrons, and the two across it 1.64 each on average; I2's p orbital along the axis of Vzz holds 1.54 electrons, and the two across it 1.82 each on average. These counts move charge from anions to cations, so they compare only between sites with like neighbours, and to about 0.03 electron. In our tests such counts followed large changes of a gradient, but not always those of about 10%.", "Where the asymmetry is near 1, Vzz's sign and axis say little.", "The remaining notes are on the crystal's structure and ground state.", "Learned potentials relaxed some other structures of this formula and put them higher, and DFT didn't calculate them, so one may still be lower.", "The electrons with a U may settle in several states, and this is the lowest that a search found in this cell.", "A U works against bonds between atoms of Mo or W, and favours moments in their place. In this crystal, atoms of Mo or W have moments, and their polyhedra share edges or faces. Not all such neighbours really bond. But if these do, their moments, their couplings and the gap may be false, and a form with shorter bonds may be more stable. An oxide may also seem much more stable than it is: of 36 with such moments, the U lowered the energy above the hull in 28, and by over 100 meV per atom in 11.", "The gap in r²SCAN+U+rVV10 may be too narrow, but a U on Mo or W can also open a gap in a crystal that is really a metal."]}, "run_times": {"this_property": ["r²SCAN+U+rVV10 single point with electric field gradients (20 atoms, 90 k-points, spin-polarised): 82 s on 16 vCPUs (AMD EPYC).", "r²SCAN+U+rVV10 single point (20 atoms, 90 k-points, spin-polarised): 99 s on 16 vCPUs (AMD EPYC).", "Together these used 48 vCPU-minutes."]}}